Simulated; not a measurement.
{"series": "Rh(Me-amd)(CO)* (Me-amd is N,N'-dimethylacetamidinate, C4H9N2), on the clean faces of conductors", "what_changes": "the face", "about": "These values are gathered from the members' own records, and the series may have further members that aren't given here. A pair of members is compared in the methods that have both. The methods disagree on it if two put it in opposite orders, each by more than any stated margin, and it's otherwise too close to tell if one is within that margin. Signs are counted likewise. A percentage is null where the mean size is within the margin. Agreement between methods doesn't show that they're right.", "quantities": [{"quantity": "the energy of Rh(solid) + 5 CH4(g) + 2 NH3(g) + H2O(g) → Rh(Me-amd)(CO)* + 9.5 H2(g), in eV", "methods_and_checks": ["Plane-wave PAW DFT. rev-vdW-DF2 made the structures and vibrations, from starts that learned potentials proposed, and r²SCAN+rVV10, optB88-vdW and RPBE are single points on those structures. optB88-vdW is close kin to rev-vdW-DF2, so their agreement shows little, and RPBE has no dispersion, so it binds large fragments too weakly. A star marks what is adsorbed. Each fragment is alone in its cell on a clean face, where a film that grows is crowded and rough. Energies are electronic, with no zero-point energy unless they say so. Against 9 binding energies of H, O and small molecules on Ru, Rh and Ir, derived from measurements, the mean absolute error was 0.33 eV (29% of the mean size) in rev-vdW-DF2, 0.49 (43%) in r²SCAN+rVV10, 0.33 (29%) in optB88-vdW and 0.29 (25%) in RPBE. In rev-vdW-DF2, all of them were too strong. RPBE's error is mostly that of NH₃ and two alkanes, which it binds too weakly or not at all. In rev-vdW-DF2, 7 differences between them of over 0.2 eV (0.61 on average) were 25% off, and 100% had the right sign. So rev-vdW-DF2 missed our pass mark (0.2 eV and 25%, with differences under 50% off and 85% right in sign). Trends between faces are barely tested. No measured case had a halogen, a precursor or a large ligand, or was on Mo or a compound. In all 26 whole reactions that were checked against tabulated enthalpies (of metal halides, carbonyls and RuO₄), all four methods put the way from the gaseous precursor to the film too far uphill, by a mean 1.6 to 1.9 eV a molecule (47% to 57% of the mean size). Their spread doesn't show this error, and how it's shared among the steps is unknown."], "members": [{"member": "MnP-type RhSi(011)", "rev-vdW-DF2": 3.93, "r²SCAN+rVV10": 4.53, "optB88-vdW": 3.68, "RPBE": 6.18}, {"member": "Rh(111)", "rev-vdW-DF2": 4.53, "r²SCAN+rVV10": 4.98, "optB88-vdW": 4.26, "RPBE": 7.11}, {"member": "RhAl(110)", "rev-vdW-DF2": 4.53, "r²SCAN+rVV10": 5.15, "optB88-vdW": 4.31, "RPBE": 6.92}], "agreement": {"margin": 0.05, "all methods but RPBE": {"on_each_member's_sign": {"agree": 3, "disagree": 0}, "on_each_pair's_order": {"agree": 2, "disagree": 0, "too_close_to_tell": 1}}, "all methods": {"on_each_member's_sign": {"agree": 3, "disagree": 0}, "on_each_pair's_order": {"agree": 2, "disagree": 1}}, "r²SCAN+rVV10 against rev-vdW-DF2": {"on_each_member's_sign": {"agree": 3, "disagree": 0}, "on_each_pair's_order": {"agree": 2, "disagree": 0, "too_close_to_tell": 1}, "mean_difference": 0.557, "mean_absolute_difference_as_percent_of_the_mean_size": 12.9, "mean_absolute_difference_in_changes_between_members_as_percent_of_their_mean_size": 28.3}, "optB88-vdW against rev-vdW-DF2": {"on_each_member's_sign": {"agree": 3, "disagree": 0}, "on_each_pair's_order": {"agree": 2, "disagree": 0, "too_close_to_tell": 1}, "mean_difference": -0.247, "mean_absolute_difference_as_percent_of_the_mean_size": 5.7, "mean_absolute_difference_in_changes_between_members_as_percent_of_their_mean_size": 8.3}, "RPBE against rev-vdW-DF2": {"on_each_member's_sign": {"agree": 3, "disagree": 0}, "on_each_pair's_order": {"agree": 2, "disagree": 0, "too_close_to_tell": 1}, "mean_difference": 2.41, "mean_absolute_difference_as_percent_of_the_mean_size": 55.6, "mean_absolute_difference_in_changes_between_members_as_percent_of_their_mean_size": 55.0}}}]}